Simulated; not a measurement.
{"formula": "ZnVP2O7", "space_group": "P-1", "property": "effective masses", "method": {"name": "r²SCAN+U without spin–orbit coupling or phonons, as the bare bands' conductivity masses, averaged over each edge's carriers at 300 K", "program": "The DFT code and BoltzTraP2 26.3.1"}, "notes": ["A carrier's mass is the harmonic mean over directions.", "The distance to the next band is the least at one k-point, among the states within 0.1 eV of the edge.", "The moments are held in their order, which a real crystal may have lost at 300 K. Another order, even of nearly the same energy, can halve or double a heavy mass.", "Values are capped at 50 mₑ. A heavier mass is only rough, and the interpolation's noise can make it far too light.", "These masses can depend strongly on the U, and with the same U two codes differed by a quarter in one of our tests. Real carriers in such a crystal may hop as small polarons, which are left out.", "Coordinates of k are in the reciprocal axes of the conventional cell.", "The remaining notes are on the crystal's structure and ground state.", "In our tests on oxides, the gap in r²SCAN with a U missed measured ones by 0.5 eV on average, and was about as often too wide as too narrow.", "r²SCAN+U can choose the wrong magnetic order, or give one to a crystal that really has none."], "caution": "Some of these results are doubtful; see the notes after them.", "structure": {"cell": {"a": 5.178, "b": 6.561, "c": 7.709, "alpha": 78.57, "beta": 85.08, "gamma": 71.99}, "sites": [["Zn", "2i", 0.1784, 0.3437, 0.3701], ["V", "2i", 0.1622, 0.8409, 0.8529], ["P", "2i", 0.3066, 0.8078, 0.4251], ["P", "2i", 0.2763, 0.3125, 0.8737], ["O", "2i", 0.1403, 0.6495, 0.4329], ["O", "2i", 0.1538, 0.0381, 0.338], ["O", "2i", 0.0881, 0.547, 0.8233], ["O", "2i", 0.1109, 0.1528, 0.9187], ["O", "2i", 0.4832, 0.2887, 0.0041], ["O", "2i", 0.5792, 0.7311, 0.3152], ["O", "2i", 0.419, 0.7953, 0.6068]], "relaxed_in": "r²SCAN+U (U = 1 eV on V)", "starting_structure": "a calculated one from the Materials Project"}, "values": {"electron_mass_mₑ": 0.57, "electron_masses_by_direction_mₑ": {"at 13° from b": 0.49, "at 23° from the normal to the bc plane": 0.57, "at 17° from the normal to the ab plane": 0.68}, "electron_density_of_states_mass_mₑ": 0.56, "effective_density_of_conduction_states_at_300_K_per_cm3": 1.1e+19, "conduction_bottom_at": "Γ", "distance_to_the_next_conduction_band_of_its_spin_eV": 1.63, "hole_mass_mₑ": "over 50", "hole_masses_by_direction_mₑ": {"at 3° from the normal to the bc plane": "over 50", "at 6° from b": "over 50", "at 5° from the normal to the ab plane": "over 50"}, "hole_density_of_states_mass_mₑ": 34, "effective_density_of_valence_states_at_300_K_per_cm3": 4.9e+21, "valence_top_at": "near k = (0.36, 0.24, −0.03)", "distance_to_the_next_valence_band_of_its_spin_eV": 0.03}, "ground_state": {"method": "r²SCAN+U", "program": "dft", "energy_above_hull_meV_per_atom": 21, "magnetic_order": "antiferromagnetic"}, "notes_on_the_results": {"notes": ["Holes, whose edge lies at a point near k = (0.36, 0.24, −0.03): 140 mₑ at 3° from the normal to the bc plane, 160 at 6° from b and 500 at 5° from the normal to the ab plane, with a harmonic mean of 190. Their density-of-states mass, with all bands and valleys, is 33.5 mₑ. At the edge's own wavevector, the next band of its spin lies 0.10 eV lower. Among the states within 0.1 eV of the edge, that vertical distance falls to about 0.03 eV.", "The remaining notes are on the crystal's structure and ground state.", "The crystal's relaxation moved far from the starting structure.", "Another structure of this formula, one from the Materials Project in space group P2_1/c, lies 8 meV per atom below the crystal."], "on_the_method": {"known_error": "We have no test on magnets or on bands as narrow as its holes', whose masses depend strongly on the functional and the U, and whose real carriers often hop as small polarons."}}, "run_times": {"this_property": ["r²SCAN+U single point with band energies, 6 runs (22 atoms, 168 k-points, spin-polarised): from 31 s (bands at 1 k-point) to 2.1 min (bands at 320 k-points) on 16 vCPUs (AMD EPYC), summing to 7.1 min.", "BoltzTraP2, band interpolation and Boltzmann transport (22 atoms, 8 bands, 504 irreducible k-points): 10 s on 4 vCPUs (Intel Xeon).", "Together these used 1.9 vCPU-hours."]}}